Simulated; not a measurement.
{"formula": "Cr(NH3)2HP2O7·3H2O", "space_group": "P-1", "property": "relaxed structure and formation energy", "method": {"name": "r²SCAN+U+rVV10 (U = 1 eV on Cr)", "program": "dft", "known_error": "On molecular and organic crystals with hydrogen in our tests, none with a Hubbard U, it put 14 formation energies 0.1 eV per atom below their measured enthalpies, and made volumes 5% too small, on average. Its competing phases and elements may have used any of our builds. Put on one zero, their energies agreed within 0.13 meV per atom in nine of ten, but about one magnetic run in fifty ended in another state."}, "notes": ["The hull is built from a list of measured and predicted phases of these elements, in the same method. Most of those were relaxed by a learned potential and then loosely by DFT, which in a few left the potential's cell as it was.", "The energies of the metals with a U, and of O₂, F₂ and Cl₂, each have a shift that is fitted to measured formation enthalpies.", "The formation energy leaves out zero-point energy, which matters with so much hydrogen, and in our tests those of compounds rich in N–H bonds lay 0.06 to 0.19 eV per atom below their measured enthalpies.", "A label such as N1 counts that element's sites, in the structure's order.", "The formation energy is relative to N₂ molecules, H₂ molecules, Cr's fitted energy, black P (measured enthalpies usually start from red P or else from white P, which lies higher) and O₂'s fitted energy.", "In our tests on oxides, the gap in r²SCAN with a U missed measured ones by 0.5 eV on average, and was about as often too wide as too narrow.", "r²SCAN+U+rVV10 can choose the wrong magnetic order, or give one to a crystal that really has none."], "caution": "Some of these results are doubtful; see the notes after them.", "structure": {"cell": {"a": 6.865, "b": 8.098, "c": 9.52, "alpha": 104.48, "beta": 100.36, "gamma": 101.82}, "sites": [["N", "2i", 0.1626, 0.4292, 0.3898], ["N", "2i", 0.3126, 0.2124, -0.0054], ["H", "2i", 0.0437, 0.3414, 0.4051], ["H", "2i", 0.0456, 0.6918, 0.0237], ["H", "2i", 0.1079, 0.2937, 0.7192], ["H", "2i", 0.1381, 0.729, 0.888], ["H", "2i", 0.1178, 0.5415, 0.3893], ["H", "2i", 0.2079, 0.0964, 0.9324], ["H", "2i", 0.2078, 0.211, 0.5931], ["H", "2i", 0.2217, 0.9286, 0.5041], ["H", "2i", 0.2795, 0.4648, 0.4833], ["H", "2i", 0.297, 0.646, 0.2021], ["H", "2i", 0.3204, 0.2959, 0.9308], ["H", "2i", 0.4513, 0.1826, 0.0134], ["H", "2i", 0.4749, 0.3878, 0.7597], ["Cr", "2i", 0.2462, 0.3197, 0.1964], ["P", "2i", 0.2189, 0.9646, 0.278], ["P", "2i", 0.3805, 0.8257, 0.7109], ["O", "2i", 0.0172, 0.6564, 0.9133], ["O", "2i", 0.1219, 0.0769, 0.1961], ["O", "2i", 0.1193, 0.7683, 0.2133], ["O", "2i", 0.2223, 0.0285, 0.4464], ["O", "2i", 0.212, 0.8048, 0.5757], ["O", "2i", 0.2289, 0.3142, 0.6787], ["O", "2i", 0.3148, 0.845, 0.8549], ["O", "2i", 0.3786, 0.5589, 0.1846], ["O", "2i", 0.4517, 0.9874, 0.2652], ["O", "2i", 0.5033, 0.3168, 0.3221]], "relaxed_in": "r²SCAN+U+rVV10 (U = 1 eV on Cr)", "before_relaxation": {"source": "a calculated one from the Materials Project", "space_group": "P-1", "cell": {"a": 7.166, "b": 8.505, "c": 9.706, "alpha": 107.03, "beta": 99.05, "gamma": 102.55}, "sites": [["N", "2i", 0.1555, 0.3997, 0.4091], ["N", "2i", 0.3063, 0.2023, 0.0068], ["H", "2i", 0.0125, 0.338, 0.4027], ["H", "2i", 0.0473, 0.7094, 0.0038], ["H", "2i", 0.112, 0.3037, 0.7345], ["H", "2i", 0.142, 0.7482, 0.871], ["H", "2i", 0.1724, 0.5292, 0.4376], ["H", "2i", 0.2166, 0.0818, 0.9479], ["H", "2i", 0.22, 0.2048, 0.6243], ["H", "2i", 0.2237, 0.9141, 0.4942], ["H", "2i", 0.2393, 0.3821, 0.4961], ["H", "2i", 0.2809, 0.6257, 0.2034], ["H", "2i", 0.2965, 0.2742, 0.9387], ["H", "2i", 0.4468, 0.1901, 0.0268], ["H", "2i", 0.4981, 0.4061, 0.7672], ["Cr", "2i", 0.2379, 0.303, 0.2109], ["P", "2i", 0.2181, 0.9523, 0.2737], ["P", "2i", 0.3943, 0.8262, 0.7023], ["O", "2i", 0.0193, 0.6821, 0.8942], ["O", "2i", 0.1252, 0.0626, 0.2006], ["O", "2i", 0.126, 0.761, 0.194], ["O", "2i", 0.2081, 0.0067, 0.4409], ["O", "2i", 0.2334, 0.7937, 0.5655], ["O", "2i", 0.2396, 0.3111, 0.7063], ["O", "2i", 0.3258, 0.8468, 0.8449], ["O", "2i", 0.3578, 0.5419, 0.2078], ["O", "2i", 0.4479, 0.9873, 0.2701], ["O", "2i", 0.4896, 0.3077, 0.3302]]}}, "values": {"formation_energy_eV_per_atom": -1.378, "energy_above_hull_meV_per_atom": 25, "band_gap_eV": 4.26, "gap_is_direct": true, "least_direct_gap_eV": 4.26, "density_g_per_cm3": 2.15, "volume_Å3_per_atom": 8.69, "magnetic_order": "antiferromagnetic", "kind_of_order_is_decided_in_this_method": false, "net_moment_μB_per_formula_unit": 0.0, "dimensions_of_bonding": 0, "is_polar": false, "nearest_neighbours_Å": {"H–O": 0.98, "N–H": 1.02, "P–O": 1.5, "Cr–O": 1.95}, "neighbours": {"N1 and N2": "3 H at 1.02 to 1.03 Å and 1 Cr at 2.07 Å", "H1 and H12": "1 N at 1.03 Å, facing 1 O at 1.94 to 1.97 Å (N–H···O 152 to 171°)", "H2, H4, H10 and H13": "1 O at 0.99 to 1.02 Å, facing 1 O at 1.51 to 1.72 Å (O–H···O 170 to 177°)", "H3 and H7": "1 O at 0.98 Å, facing 1 O at 1.80 to 1.82 Å (O–H···O 169 to 174°)", "H5, H6, H9 and H11": "1 N at 1.02 Å, facing 1 O at 2.25 to 2.42 Å (N–H···O 120 to 148°)", "H8": "2 O at 1.09 and 1.34 Å (177° apart)", "Cr": "4 O at 1.95 to 2.00 Å and 2 N at 2.07 Å [CrO₄N₂ octahedron, angles 86 to 96°]", "P1 and P2": "4 O at 1.50 to 1.64 Å", "O1 and O8": "2 H at 0.99 to 1.02 Å (106 to 111° apart) and 1 Cr at 1.99 to 2.00 Å", "O2 and O10": "1 P at 1.52 to 1.53 Å and 1 Cr at 1.95 to 1.98 Å (P–O–Cr 126 to 128°)", "O3 and O7": "1 P at 1.50 to 1.51 Å", "O4": "1 H at 1.09 Å and 1 P at 1.55 Å", "O5": "1 H at 1.34 Å and 1 P at 1.52 Å", "O6": "2 H at 0.98 Å (106° apart)", "O9": "2 P at 1.60 and 1.64 Å (126° apart)"}, "lowest_mixture_of_other_formulas": [{"formula": "(NH4)2HPO4", "space_group": "P2_1/c", "share_of_atoms": 0.571, "formation_energy_eV_per_atom": -1.111, "structure_is_from": "the Materials Project"}, {"formula": "CrPO4·H2O", "space_group": "C2/c", "share_of_atoms": 0.321, "formation_energy_eV_per_atom": -2.032, "structure_is_by_analogy": true}, {"formula": "H2O", "space_group": "R-3", "share_of_atoms": 0.107, "formation_energy_eV_per_atom": -1.085, "structure_is_from": "the Materials Project"}], "energy_above_that_mixture_meV_per_atom": 25}, "notes_on_the_results": {"notes": ["DFT reaches this structure both by itself and after a learned potential has taken the relaxation's first steps. No distortion of lower symmetry was looked for, except any that an order of spins or orbitals brings, so the crystal may be unstable against one.", "The lowest orders that were compared lie within 1 meV per magnetic atom of each other, so in this method the crystal would order only below about 10 K, if at all, unless other pairs of spins couple more strongly.", "Through its 2 N and 4 O, Cr shares corners with 2 P. Through its 4 O, each P shares corners with 1 Cr and 1 P (P–O–P 126°).", "The strongest bonds, judged by their lengths, form separate Cr₂P₄O₁₈N₄H₂₂ and H₂O groups, and the shortest contact between those is H–O at 1.51 Å. That joins two of one kind of part, and not parts of different kinds. Between atoms other than H it is O–O at 2.52 Å.", "The magnetic order is undecided, since the lowest states are too close to rank with confidence.", "The gap depends on the order: in r²SCAN+U+rVV10 and on the same k-points, another state, with a net moment of 3.0 μB per formula unit, has a gap that is 0.07 eV narrower.", "Occupations of the d shells' natural orbitals, out of 1 for each spin, with U = 1 eV on Cr: Cr, majority 0.98 × 3, 0.34, 0.28 and minority 0.26, 0.22, 0.07, 0.06, 0.05.", "The band gap is direct, at the zone-boundary point k = (0.5, 0, 0). The valence bands are as high at the zone-boundary point k = (0.5, −0.5, 0), to within 0.01 eV. The conduction bands are as low at the zone-boundary point k = (0, 0, 0.5), to within 0.01 eV. Here k is in the reciprocal axes of the conventional cell."]}, "run_times": {"relaxation_and_ground_state": ["The learned potential PET-OMat, first guess at the structure, which DFT may not use (56 atoms): 32 s on 4 vCPUs (AMD EPYC).", "r²SCAN+U+rVV10 single point, 25 runs: from 8 s (56 atoms, 18 k-points, spin-polarised, light settings) to 25 s (112 atoms, 9 k-points, spin-polarised, light settings) on 16 vCPUs, summing to 5.2 min.", "r²SCAN+U+rVV10 relaxation, 4 runs (56 atoms, spin-polarised): from 31 s (12 k-points, 12 steps) to 78 s (96 k-points, 2 steps) on 16 vCPUs (AMD EPYC), summing to 3.4 min.", "r²SCAN+U+rVV10 single point with band energies, 2 runs (56 atoms, 96 k-points, spin-polarised): 94 s (bands at 94 k-points) and 98 s (bands at 44 k-points) on 16 vCPUs (AMD EPYC).", "Together these used 3.2 vCPU-hours."]}}